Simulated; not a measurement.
{"formula": "CsAu", "space_group": "Pm-3m", "property": "dielectric response", "method": {"name": "r²SCAN perturbation theory, at 0 K", "program": "dft", "known_error": "In our tests against measurements, in r²SCAN, electronic permittivities over 5, in transition metals' compounds, were typically 16% too high (12 crystals), and static ones under 20 in those compounds were 13% off (10, mostly measured at room temperature)."}, "notes": ["In our tests on crystals that have gaps under 1.5 eV and no Pb or Bi, the electronic permittivity was up to 40% off.", "The indices and the reflectance, at normal incidence, hold well below the gap and above the vibrations, and the polarisability is by Clausius and Mossotti's relation.", "The listed frequencies are harmonic, at Γ and transverse, with each degenerate set given once. Stability away from Γ wasn't calculated.", "The values leave out spin–orbit coupling.", "The remaining notes are on the crystal's structure and ground state.", "A real form can lie above another if it is made at high pressure or temperature. DFT can also misrank two forms, as r²SCAN puts rutile above anatase, and hcp Co above bcc.", "In an intermetallic compound, boride, carbide or silicide of a transition metal, the gap in r²SCAN can be too wide as well as too narrow."], "caution": "The crystal's structure or ground state is in some doubt; see the notes after the results.", "structure": {"cell": {"a": 4.274}, "sites": [["Cs", "1a", 0, 0, 0], ["Au", "1b", 0.5, 0.5, 0.5]], "relaxed_in": "r²SCAN", "starting_structure": "a measured one from the Crystallography Open Database"}, "values": {"static_permittivity": 8.54, "electronic_permittivity": 5.1, "ionic_permittivity": 3.44, "refractive_index": 2.26, "principal_refractive_indices": [2.259, 2.259, 2.259], "birefringence": 0.0, "reflectance_below_the_gap": 0.149, "electronic_polarisability_Å3_per_formula_unit": 10.8, "static_permittivity_tensor": [[8.54, 0, 0], [0, 8.54, 0], [0, 0, 8.54]], "electronic_permittivity_tensor": [[5.1, 0, 0], [0, 5.1, 0], [0, 0, 5.1]], "born_charges_e": [{"site": "Cs", "mean": 1.19}, {"site": "Au", "mean": -1.19}], "infrared_active_frequencies_cm-1": [57], "permittivity_that_each_adds": [3.44], "other_optical_frequencies_cm-1": [], "highest_polar_longitudinal_frequency_cm-1": 74}, "ground_state": {"method": "r²SCAN", "program": "dft", "energy_above_hull_meV_per_atom": 6, "magnetic_order": "none"}, "notes_on_the_results": {"notes": ["The ions' part of the static permittivity comes from the vibration at 57 cm⁻¹, whose kinetic energy is 60% Cs and 40% Au.", "The structure's symmetry forbids piezoelectricity.", "The remaining notes are on the crystal's structure and ground state.", "The crystal lies 6 meV per atom above another structure of this formula, one from Alexandria in space group Cmcm."]}, "run_times": {"this_property": ["r²SCAN DFPT Γ-point phonons, permittivity and Born charges with their ground state (2 atoms, 256 k-points, further k-points of its own for the field's response): 20 s on 4 vCPUs (Intel Xeon)."]}}